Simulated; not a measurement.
{"formula": "La4As3", "space_group": "I-43d", "property": "plasma frequency and Fermi velocity", "method": {"name": "r²SCAN+rVV10", "program": "The DFT code and BoltzTraP2 26.3.1", "known_error": "In our tests on 28 metals, its plasma frequencies missed the measured ones by 13% in the median and were mostly too high, most of all in the magnets Fe and FeSn, at 1.7 and 2.6 times the measured."}, "notes": ["BoltzTraP2 interpolated the bands from 161 irreducible k-points. The sums over the Fermi surface are at 300 K, without spin–orbit coupling. The plasma frequency is Drude's, unscreened. All electrons are taken to have one mean free path λ, which isn't calculated. Correlations that make electrons heavier are left out."], "values": {"plasma_frequency_eV": 2.26, "rms_fermi_velocity_1e5_m_per_s": 2.24, "resistivity_times_mean_free_path_1e-16_ohm_m2": 22.6}, "structure": {"cell": {"a": 9.18}, "sites": [["La", "16c", 0.0678, 0.0678, 0.0678], ["As", "12a", 0.375, 0, 0.25]], "relaxed_in": "r²SCAN+rVV10", "starting_structure": "a calculated one from the Materials Project"}, "ground_state": {"method": "r²SCAN+rVV10", "program": "dft", "energy_above_hull_meV_per_atom": 21, "magnetic_order": "none"}, "run_times": {"this_property": ["r²SCAN+rVV10 single point with band energies (14 atoms, 5×5×5 k-mesh, bands at 16 k-points): 25 s on 4 vCPUs (AMD EPYC).", "r²SCAN+rVV10 single point with band energies, 6 runs (14 atoms, 5×5×5 k-mesh): from 18 s (bands at 34 k-points) to 71 s (bands at 320 k-points) on 16 vCPUs (AMD EPYC), summing to 5.1 min.", "BoltzTraP2, band interpolation and Boltzmann transport, 4 runs (14 atoms, 6 bands): from 4 s (16 irreducible k-points) to 5 s (161 irreducible k-points) on 4 vCPUs, summing to 17 s.", "Together these used 84 vCPU-minutes."]}}